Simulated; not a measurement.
{"title": "HBr turning OH into H₂O, on amorphous InGaZnO₄ with 6.9 OH per nm², with its Br going to Zn", "sort": "an anion's removal by an acid", "process": "chemical etching, by neutral molecules or atoms in a vacuum, with no ions, light or solvent", "equation": "*Zn + *OH + HBr(g) → *Zn–Br + H₂O(g)", "notation": "A star marks an atom that is bound to the rest of the solid, a dot a dangling bond, and (g) one molecule or atom in the gas.", "surface": "amorphous InGaZnO₄ with 6.9 OH per nm².", "molecules": ["HBr, hydrogen bromide"], "series": [{"series": "A molecule parts over two of the surface's atoms (the proton's relay: none; the surface: amorphous InGaZnO₄ with 6.9 OH per nm²; the atoms to which its halves are drawn: Zn and OH)", "what_changes": "the etchant", "here": "HBr"}, {"series": "A molecule parts over two of the surface's atoms (the etchant: HBr; the proton's relay: none; the atoms to which its halves are drawn: a cation and OH)", "what_changes": "the surface and its site", "here": "amorphous InGaZnO₄ with 6.9 OH per nm²; Zn and OH"}], "method": {"slab": "The slab was cut from a glass that the learned potential PET-MAD-S 1.6 quenched from the melt, and that r²SCAN+rVV10 relaxed to zero stress. Its lower part is held, and carries three split water molecules. That potential placed the water, and annealed the slab, and r²SCAN+rVV10 then chose among several forms. For this record DFT relaxed all but the 49 held atoms of the slab's 105 (Ga₁₂In₁₂Zn₁₂H₁₄O₅₅), in a periodic cell of 10.83 by 10.76 Å at 88° (1.16 nm²) that is 27.5 Å high.", "dft": "Plane-wave PAW DFT, with a cutoff of 540 eV (around which the plane waves fade out), the Γ point alone, Gaussian smearing of 0.01 eV and a dipole correction. Each gas is one molecule in a box, at the same cutoff. Structures were converged on r²SCAN+rVV10's own forces, to 0.03 eV/Å unless a doubt says otherwise, by our optimiser, in which a learned potential only chooses the next point. Each energy is then a single point with a search for lower electronic states, magnetic ones included. The values in HSE06-D3(BJ), rev-vdW-DF2, RPBE and ωB97M-V are such single points on r²SCAN+rVV10's structures, and not those methods' own minima or saddles. RPBE has no dispersion term, so can put a state that dispersion binds, as it does a large adsorbed molecule, far too high.", "search": "Paths were searched with the potential PET-MAD (PET-MAD-S 1.6, learned from r²SCAN without spin), with D3(BJ) added. From 10 choices of reacting atoms it relaxed 197 poses with the bonds half made, tried to climb from 33 of them to saddles, and drove the bonds from 16 other starts, and found 14 paths, repeats included. The choices were of these sorts: over two bonded atoms; over two atoms that aren't bonded. One of the lowest paths was then tried in DFT. A lower path, or another reaction altogether, may exist. Any barrier between the gas and the path's start wasn't searched for in DFT. Beside those counts, a second search from 40 new starts, with another learned potential, offered DFT two further paths. The lowest product was also sought by a second search, from new starts.", "zero_point_terms": "They are harmonic, from the vibrations of 11 atoms at and around the reacting bonds, with all the others held."}, "known_errors": ["This sort of step hasn't been checked against measurements. Where 17 saddles from the same search were set against experiments, mostly for small molecules on silicon and metals, r²SCAN+rVV10's energy from the gas was off by 0.38 eV on average (70% of their mean size), and too low in 16.", "In a random 44 steps with a whole barrier, a harder search from another seed moved that by a mean 0.04 eV (3%), and lowered no highest saddle by over 0.05 eV, but in two it found only a barrier 0.3 or 0.5 eV (5 or 48%) higher. Of eight with a partial or stray path, it lowered one by 1.05 eV (75% of those barriers' mean). Of 11 with no barrier, it gave a saddle in one. ", "Energies are electronic ones, extrapolated to no smearing, with no zero-point, thermal or entropy terms and no spin–orbit coupling. They hold for this slab and coverage, and the slab's size wasn't varied for this case."], "doubts": ["This is one patch of 1.2 nm² of one glass, whose sites differ from each other and from other patches'."], "reacting_bonds": {"mechanism_searched": "The molecule's Br goes to Zn. Its H goes to OH, which leaves as H₂O.", "site_and_mechanism": "over two bonded atoms", "bonds_to_form": ["Zn73–Br106", "O94–H107"], "bonds_to_break": ["Br106–H107"], "bonds_free_to_break_or_stay": ["O94–Zn62", "O94–Zn73"]}, "outcome": "No barrier was found along this path. DFT followed it downhill to the reacted state. It starts 0.18 eV below the reactants apart, with the gas's nearest atom 2.5 Å from one of the surface's. The step's largest rise is from the path's end to the products apart. Once what leaves is taken away, Br106 moves by 2.9 Å and bonds to Zn62. No path with both motions was calculated, and one may rise higher.", "values": [{"quantity": "barrier from the path's start to its end", "definition": "No saddle was found, in r²SCAN+rVV10. The other methods didn't test that.", "eV": {"r²SCAN+rVV10": 0.0}}, {"quantity": "largest rise", "definition": "Each method's own largest rise from one state to a later one, between the reactants and the products, among the states that it calculated. In r²SCAN+rVV10 it's from the path's end to the products apart.", "eV": {"r²SCAN+rVV10": 0.29, "HSE06-D3(BJ)": 0.15, "rev-vdW-DF2": 0.07, "RPBE": 0.0, "ωB97M-V": 0.24}, "agreement": "The slab's 4 methods with dispersion span 0.22 eV, or 76% of r²SCAN+rVV10's value.", "zero_point_term_to_add_eV": {"r²SCAN+rVV10": -0.1}}, {"quantity": "reaction energy", "definition": "The energy of the products apart less that of the reactants apart. It's negative where the step releases energy. The surface after was relaxed from this path's end, and may not be in its lowest form.", "eV": {"r²SCAN+rVV10": -0.98, "HSE06-D3(BJ)": -1.13, "rev-vdW-DF2": -0.91, "RPBE": -0.84, "ωB97M-V": -0.99}, "agreement": "The slab's 4 methods with dispersion agree on the sign, and span 0.22 eV, or 22% of r²SCAN+rVV10's value. RPBE, without dispersion, has the same sign as r²SCAN+rVV10.", "zero_point_term_to_add_eV": {"r²SCAN+rVV10": 0.06}}, {"quantity": "reaction energy before anything leaves", "definition": "The energy of the path's end less that of the reactants apart.", "eV": {"r²SCAN+rVV10": -1.27, "HSE06-D3(BJ)": -1.28, "rev-vdW-DF2": -0.97, "RPBE": -0.26, "ωB97M-V": -1.23}, "agreement": "The slab's 4 methods with dispersion agree on the sign, and span 0.31 eV, or 24% of r²SCAN+rVV10's value. RPBE, without dispersion, has the same sign as r²SCAN+rVV10.", "zero_point_term_to_add_eV": {"r²SCAN+rVV10": 0.17}}, {"quantity": "desorption energy of what leaves", "definition": "The energy of the products apart less that of the path's end. It includes the surface's relaxation afterwards, and no barrier to it was searched for.", "eV": {"r²SCAN+rVV10": 0.29, "HSE06-D3(BJ)": 0.15, "rev-vdW-DF2": 0.07, "RPBE": -0.58, "ωB97M-V": 0.24}, "agreement": "The slab's 4 methods with dispersion agree on the sign, and span 0.22 eV, or 76% of r²SCAN+rVV10's value. RPBE, without dispersion, has the opposite sign to r²SCAN+rVV10.", "zero_point_term_to_add_eV": {"r²SCAN+rVV10": -0.1}}], "notes": ["A separate search over sites and conformers found no product of this equation alone that lies more than 0.05 eV below this path's."], "states": {"about": "All of these are r²SCAN+rVV10's, unless a key names another method. An atom's number is its place in the cell, and a bonded neighbour is any atom within about 1.3 times the sum of the covalent radii, which at a saddle can be a mere contact. Energies count from the surface before the step, with any arriving gas far away. Stiff vibrations are the harmonic ones above 1300 cm⁻¹, of the atoms around the reacting bonds alone. A slab's gap and edges are those of the whole thin slab at its k-points, surface states and underside included, so they aren't the material's own. Where a molecule has no bound empty level, its LUMO is a state of its box. The dipole is the whole cell's, and is positive where its positive end is on top.", "in_order": [{"state": "the surface before the step", "is": "a minimum", "lengths_Å": {"O94–Zn62": 1.96, "O94–Zn73": 2.0}, "stiff_vibrations_per_cm": [3836], "bonded_neighbours_Å": {"Zn62": "O74 1.89, O71 1.94, O94 1.96, O80 2.12", "Zn73": "O69 1.88, O80 1.93, O94 2.00, O67 2.12", "O94": "H95 0.96, Zn62 1.96, Zn73 2.00"}, "bader_charges_e": {"Zn62": 1.31, "Zn73": 1.31, "O94": -1.24}, "gap_eV": {"r²SCAN+rVV10": 1.91, "HSE06-D3(BJ)": 3.06}, "band_edges_from_the_vacuum_eV": {"r²SCAN+rVV10": {"highest_filled": -5.87, "lowest_empty": -3.96}, "HSE06-D3(BJ)": {"highest_filled": -6.7, "lowest_empty": -3.64}}, "dipole_e_Å": -0.32}, {"state": "the arriving gas", "is": "a molecule of HBr", "lengths_Å": {"Br106–H107": 1.42}, "stiff_vibrations_per_cm": [2637], "bonded_neighbours_Å": {"Br106": "H107 1.42", "H107": "Br106 1.42"}, "bader_charges_e": {"Br106": -0.13, "H107": 0.13}, "homo_lumo_gap_eV": {"r²SCAN+rVV10": 6.8, "HSE06-D3(BJ)": 7.31}}, {"state": "the path's start", "is": "no minimum, but the point from which DFT's free relaxation began, as the potential's search placed it", "energy_eV": -0.18, "lengths_Å": {"Zn73–Br106": 4.54, "O94–H107": 2.51, "Br106–H107": 1.43, "O94–Zn62": 1.96, "O94–Zn73": 2.01}}, {"state": "the path's end", "is": "a minimum", "energy_eV": -1.27, "lengths_Å": {"Zn73–Br106": 2.41, "O94–H107": 0.97, "Br106–H107": 2.69, "O94–Zn62": 2.1, "O94–Zn73": 2.35}, "stiff_vibrations_per_cm": [1603, 2755, 3708], "bonded_neighbours_Å": {"Zn62": "O74 1.88, O71 1.95, O80 2.01, O94 2.10", "Zn73": "O69 1.86, O80 1.97, Br106 2.41", "O94": "H107 0.97, H95 1.02, Zn62 2.10", "Br106": "Zn73 2.41", "H107": "O94 0.97"}, "bader_charges_e": {"Zn62": 1.34, "Zn73": 1.25, "O94": -1.27, "Br106": -0.64, "H107": 0.62}, "gap_eV": {"r²SCAN+rVV10": 2.02, "HSE06-D3(BJ)": 3.17}, "dipole_e_Å": -0.31, "other_bonds_since_the_reactants": "Ga58–O67 formed, and O67–Zn73 parted"}, {"state": "the surface after the step", "is": "a minimum", "lengths_Å": {"Zn73–Br106": 2.55}, "bonded_neighbours_Å": {"Zn62": "O74 1.89, O71 1.93, O80 2.10, Br106 2.43", "Zn73": "O69 1.87, O80 1.90, O67 2.10, Br106 2.55", "Br106": "Zn62 2.43, Zn73 2.55"}, "bader_charges_e": {"Zn62": 1.24, "Zn73": 1.25, "Br106": -0.59}, "gap_eV": {"r²SCAN+rVV10": 1.96, "HSE06-D3(BJ)": 3.11}, "band_edges_from_the_vacuum_eV": {"r²SCAN+rVV10": {"highest_filled": -6.19, "lowest_empty": -4.22}, "HSE06-D3(BJ)": {"highest_filled": -7.01, "lowest_empty": -3.9}}, "dipole_e_Å": -0.5, "other_bonds_since_the_reactants": "Zn62–Br106 formed"}, {"state": "the leaving gas", "is": "a molecule of H₂O", "lengths_Å": {"O94–H107": 0.96}, "stiff_vibrations_per_cm": [1641, 3811, 3912], "bonded_neighbours_Å": {"O94": "H107 0.96, H95 0.96", "H107": "O94 0.96"}, "bader_charges_e": {"O94": -1.13, "H107": 0.57}, "homo_lumo_gap_eV": {"r²SCAN+rVV10": 7.22, "HSE06-D3(BJ)": 7.97}}]}, "structures": {"about": "Positions in Å of the reacting groups and the atoms that hold them, with the vacuum along +z. The minima and saddles are r²SCAN+rVV10's. The slab is periodic in its plane, so two bonded atoms may be printed a cell apart.", "the path's start": "Zn62 9.26 0.30 15.78; O67 8.06 -2.90 15.27; O69 9.92 -4.08 16.92; O71 7.47 0.04 15.03; Zn73 9.93 -2.37 16.16; O74 9.75 2.10 15.45; O80 10.49 -1.13 14.82; O94 9.47 -0.83 17.37; H95 8.65 -0.97 17.85; Br106 11.59 -2.14 20.38; H107 10.65 -1.76 19.38", "the path's end": "Zn62 9.34 0.33 15.66; O67 7.88 -2.94 14.93; O69 9.86 -3.99 16.74; O71 7.54 0.09 14.95; Zn73 10.57 -2.28 16.56; O74 9.75 2.15 15.44; O80 10.47 -1.17 14.93; O94 9.00 -0.77 17.42; H95 8.03 -1.04 17.55; Br106 11.82 -1.92 18.59; H107 9.47 -0.66 18.26"}, "run_times": ["search for the step's paths with the learned potential PET-MAD and D3(BJ) (107 atoms): 5,323 s on 16 vCPUs (AMD EPYC).", "starts for a second search with the learned potential PET-MAD and D3(BJ) (107 atoms): 365 s on 8 vCPUs (AMD EPYC).", "searches for saddles and their ends with a learned potential, and not DFT (107 atoms): 67 s on one shared H100.", "single points on a second search's paths with the learned potential PET-MAD and D3(BJ) (107 atoms): 225 s on 4 vCPUs (AMD EPYC).", "r²SCAN+rVV10 relaxation, with the learned potential PET-MAD choosing the steps, 8 runs (104 to 105 atoms): 48 to 157 s each on 16 vCPUs (AMD EPYC, Intel Xeon).", "r²SCAN+rVV10 single point, with a search for lower electronic states, 10 runs (104 to 107 atoms): 55 to 182 s each on 16 vCPUs (AMD EPYC, Intel Xeon).", "r²SCAN+rVV10 relaxation of a molecule in the DFT code, with the learned potential PET-MAD choosing the steps, 2 runs (2 to 3 atoms): 13 to 30 s each on 8 vCPUs (AMD EPYC).", "r²SCAN+rVV10 single point of a molecule in the DFT code, with a search for lower electronic states, 2 runs (2 to 3 atoms): 16 to 23 s each on 8 vCPUs (AMD EPYC).", "r²SCAN+rVV10 search for saddles and their ends in the DFT code, with the learned potential PET-MAD choosing the steps (107 atoms): 247 s on 16 vCPUs (AMD EPYC).", "search for the lowest product with the learned potential PET-MAD and D3(BJ) (107 atoms): 378 s on 16 vCPUs (AMD EPYC).", "first guesses at the step's saddles with the learned potential PET-MAD and D3(BJ) (107 atoms): 346 s on 16 vCPUs (AMD EPYC).", "relaxations with a learned potential, and not DFT (104 atoms): 14 s on one shared H100.", "checks of the proposed structures with the learned potential PET-MAD and D3(BJ) (107 atoms): 38 s on 8 vCPUs (AMD EPYC).", "relaxations with the learned potential PET-MAD and D3(BJ) (104 atoms): 102 s on 8 vCPUs (AMD EPYC).", "rev-vdW-DF2 single point of a molecule in the DFT code, with a search for lower electronic states, 2 runs (2 to 3 atoms): 11 to 28 s each on 8 vCPUs (AMD EPYC, Intel Xeon).", "RPBE single point of a molecule in the DFT code, with a search for lower electronic states, 2 runs (2 to 3 atoms): 6 to 10 s each on 8 vCPUs (AMD EPYC).", "HSE06-D3(BJ) single point of a molecule in the DFT code, with a search for lower electronic states, 2 runs (2 to 3 atoms): 13 to 21 s each on 8 vCPUs (AMD EPYC).", "ωB97M-V single point of a molecule in the DFT code, with a search for lower electronic states, 2 runs (2 to 3 atoms): 33 to 63 s each on 8 vCPUs (AMD EPYC).", "rev-vdW-DF2 single point, with a search for lower electronic states (105 atoms): 46 s on 16 vCPUs (AMD EPYC).", "RPBE single point, with a search for lower electronic states (105 atoms): 43 s on 16 vCPUs (AMD EPYC).", "HSE06-D3(BJ) single point, with a search for lower electronic states (105 atoms): 13 s on one H200.", "ωB97M-V single point, with a search for lower electronic states (105 atoms): 23 s on one H200.", "rev-vdW-DF2 single points on 2 structures in the DFT code, with a search for lower electronic states (107 atoms): 113 s on 16 vCPUs (AMD EPYC).", "RPBE single points on 2 structures in the DFT code, with a search for lower electronic states (107 atoms): 108 s on 16 vCPUs (AMD EPYC).", "HSE06-D3(BJ) single points on 2 structures in the DFT code, with a search for lower electronic states (107 atoms): 35 s on one H100.", "ωB97M-V single points on 2 structures in the DFT code, with a search for lower electronic states (107 atoms): 51 s on one H100.", "r²SCAN+rVV10 force constants by finite differences in the DFT code, 3 runs (104 to 107 atoms): 424 to 873 s each on 16 vCPUs (AMD EPYC, Intel Xeon).", "r²SCAN+rVV10 force constants by finite differences in the DFT code, 2 runs (2 to 3 atoms): 20 to 70 s each on 8 vCPUs (AMD EPYC)."]}